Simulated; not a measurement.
{"formula": "AlCrIrO6", "space_group": "P4_2nm", "property": "Bader charges", "method": {"name": "r²SCAN+U (U = 1 eV on Cr), with Bader's analysis of the density", "program": "our DFT code", "known_error": "In our tests on over 100 crystals, our DFT code's and VASP's mean charges of an element differed by 0.01 e in the median, and by about 0.3 e at most, in perchlorates, where our DFT code's match a calculation with all the electrons."}, "notes": ["A Bader charge is not an oxidation state: in a salt it's usually smaller, and in an alloy it also counts how the atoms share the space.", "Our own script averages the atoms' charges, and gives any maximum of the density on a bond between two like atoms of a non-metal or metalloid to those atoms.", "The values leave out spin–orbit coupling.", "The remaining notes are on the crystal's structure and ground state.", "With spin–orbit coupling a gap in r²SCAN+U is usually too narrow, so it needn't be nearer the real one than the gap without.", "The magnetic orders were compared without spin–orbit coupling, which is strong on Ir, and can change which is lowest.", "r²SCAN+U can choose the wrong magnetic order, or give one to a crystal that really has none."], "caution": "The crystal's structure or ground state is in some doubt; see the notes after the results.", "structure": {"cell": {"a": 4.436, "c": 8.898}, "sites": [["Al", "2a", 0, 0, 0], ["Cr", "2a", 0, 0, 0.3324], ["Ir", "2a", 0, 0, 0.6674], ["O", "4c", 0.1949, 0.1949, 0.8372], ["O", "4c", 0.196, 0.196, 0.1636], ["O", "4c", 0.1998, 0.1998, 0.498]], "relaxed_in": "r²SCAN+U (U = 1 eV on Cr)", "starting_structure": "a calculated one from the Alexandria database"}, "values": {"mean_charges_e": {"Al": 2.59, "Cr": 2.02, "Ir": 2.16, "O": -1.13}, "mean_basin_volumes_Å3": {"Al": 3.2, "Cr": 7.1, "Ir": 10.9, "O": 11.1}}, "ground_state": {"method": "r²SCAN+U", "program": "our DFT code", "energy_above_hull_meV_per_atom": 15, "magnetic_order": "antiferromagnetic"}, "notes_on_the_results": {"notes": ["The remaining notes are on the crystal's structure and ground state.", "The crystal has moments on Ir, which has no U, and in our tests on such compounds so narrow a gap in r²SCAN+U was typically a seventh of HSE06's."]}, "run_times": {"this_property": ["Our DFT code, r²SCAN+U single point with Bader charges (36 atoms, 147 k-points, spin-polarised): 38 s on 16 vCPUs (AMD EPYC)."]}}